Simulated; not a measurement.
{"formula": "SrPbCdO4", "space_group": "P2/m", "property": "relaxed structure and formation energy", "method": {"name": "r²SCAN", "program": "dft", "known_error": "On oxides and halides in our tests, it missed measured formation enthalpies by 0.07 eV per atom and volumes by 1% on average. Its competing phases and elements may have used any of our builds. Put on one zero, their energies agreed within 0.13 meV per atom in nine of ten, but about one magnetic run in fifty ended in another state."}, "notes": ["A learned potential took the relaxation's first steps, and DFT finished it. No distortion of lower symmetry was looked for, except any that an order of spins or orbitals brings, so the crystal may be unstable against one.", "The values with spin–orbit coupling rest on a further run, with no atom moved. All the others leave it out. In our tests on four compounds of Pb, formation energies lay 0.12 eV per atom below measured enthalpies on average without the coupling, and 0.03 below with it.", "The hull is built from a list of measured and predicted phases of these elements, in the same method. Most of those were relaxed by a learned potential and then loosely by DFT, which in a few left the potential's cell as it was.", "Without spin–orbit coupling, which lowers free atoms of Tl, Pb, Bi and Po, the cohesive energy is too high.", "A label such as Pb1 counts that element's sites, in the structure's order.", "The formation energy is relative to fcc Sr (ferromagnetic in r²SCAN, unlike the real metal; the moments lower that metal by about 8 meV per Sr atom), fcc Pb, hcp Cd and O₂ molecules.", "Our list of phases has no other structure of this formula, so none was compared.", "The gap of an oxide of Zn, Cd, In or tetravalent Sn in r²SCAN is often half the real one."], "values": {"formation_energy_eV_per_atom": -1.717, "energy_above_hull_meV_per_atom": 23, "cohesive_energy_eV_per_atom": 4.15, "band_gap_eV": 1.32, "gap_is_direct": false, "least_direct_gap_eV": 1.54, "density_g_per_cm3": 7.71, "volume_Å3_per_atom": 14.5, "magnetic_order": "none", "formation_energy_with_spin_orbit_eV_per_atom": -1.681, "band_gap_with_spin_orbit_eV": 1.33, "least_direct_gap_with_spin_orbit_eV": 1.53, "dimensions_of_bonding": 3, "is_polar": false, "nearest_neighbours_Å": {"Pb–O": 2.11, "Cd–O": 2.32, "Sr–O": 2.45}, "neighbours": {"Sr": "7 O at 2.45 to 2.80 Å", "Pb1 and Pb2": "6 O at 2.11 to 2.26 Å [PbO₆ octahedron, angles 81 to 99°]", "Cd": "6 O at 2.32 to 2.53 Å [CdO₆ trigonal prism]", "O1": "2 Pb at 2.26 Å, 2 Cd at 2.32 and 2.53 Å and 1 Sr at 2.80 Å", "O2": "2 Pb at 2.23 Å and 2 Sr at 2.45 and 2.55 Å", "O3 and O4": "1 Pb at 2.11 to 2.18 Å, 2 Cd at 2.36 to 2.37 Å and 2 Sr at 2.51 to 2.52 Å"}, "shortest_distances_of_other_pairs_Å": {"Sr–Cd": 3.22, "Sr–Sr": 3.4, "Pb–Pb": 3.4, "Cd–Cd": 3.4, "Pb–Cd": 3.51, "Sr–Pb": 3.62}, "lowest_mixture_of_other_formulas": [{"formula": "SrPbO3", "space_group": "Pnma", "share_of_atoms": 0.714, "formation_energy_eV_per_atom": -1.933, "structure_is_from": "the Materials Project"}, {"formula": "CdO", "space_group": "Fm-3m", "share_of_atoms": 0.286, "formation_energy_eV_per_atom": -1.257, "structure_is_from": "the Materials Project"}], "energy_above_that_mixture_meV_per_atom": 23}, "structure": {"cell": {"a": 5.896, "b": 3.402, "c": 10.119, "beta": 91.16}, "sites": [["Sr", "2m", 0.0698, 0, 0.6869], ["Pb", "1b", 0, 0.5, 0], ["Pb", "1h", 0.5, 0.5, 0.5], ["Cd", "2m", 0.4352, 0, 0.1716], ["O", "2m", 0.234, 0, 0.9485], ["O", "2m", 0.2622, 0, 0.4631], ["O", "2n", 0.1589, 0.5, 0.189], ["O", "2n", 0.3823, 0.5, 0.7027]], "relaxed_in": "r²SCAN", "before_relaxation": {"source": "a calculated one, made by putting other elements into a structure from the Materials Project or the Crystallography Open Database and relaxing it with the learned potential PET-OMat", "space_group": "P2/m", "cell": {"a": 5.962, "b": 3.459, "c": 10.278, "beta": 91.57}, "sites": [["Sr", "2m", 0.0705, 0, 0.6869], ["Pb", "1b", 0, 0.5, 0], ["Pb", "1h", 0.5, 0.5, 0.5], ["Cd", "2m", 0.4336, 0, 0.1711], ["O", "2m", 0.236, 0, 0.9514], ["O", "2m", 0.2599, 0, 0.4646], ["O", "2n", 0.1547, 0.5, 0.1908], ["O", "2n", 0.3818, 0.5, 0.7023]]}}, "notes_on_the_results": {"notes": ["Through its 7 O, Sr shares a face with 1 Cd, edges with 3 Sr, 4 Pb and 1 Cd, and corners with 2 Pb and 5 Cd. Through its 6 O, Pb1 shares edges with 4 Sr, 2 Pb and 4 Cd, and corners with 4 Cd. Through its 6 O, Pb2 shares edges with 4 Sr and 2 Pb, and corners with 4 Sr and 4 Cd. Through its 6 O, Cd shares a face with 1 Sr, edges with 1 Sr, 2 Pb and 3 Cd, and corners with 5 Sr and 4 Pb.", "No moments survive from a start with parallel spins.", "The band gap is indirect, from a point near k = (0.19, 0.5, −0.02) to Γ. The least direct gap lies at Γ. Here k is in the reciprocal axes of the conventional cell."]}, "run_times": {"relaxation_and_ground_state": ["The learned potential PET-MAD, first guess at the structure, which DFT may not use (14 atoms): 13 s on 4 vCPUs (Intel Xeon).", "r²SCAN single point, 3 runs (14 atoms): from 5 s (30 k-points) to 28 s (48 k-points, spin-polarised) on 4 vCPUs, summing to 47 s.", "r²SCAN relaxation (14 atoms, 48 k-points, 6 steps): 22 s on 4 vCPUs (Intel Xeon Platinum 8488C).", "r²SCAN single point with band energies (14 atoms, 48 k-points, bands at 109 k-points): 10 s on 16 vCPUs (AMD EPYC).", "r²SCAN single point with band energies (14 atoms, 48 k-points, bands at 21 k-points): 13 s on 4 vCPUs (AMD EPYC).", "r²SCAN+SOC single point with band energies (14 atoms, 30 k-points, bands at 13 k-points): 14 s on 16 vCPUs (Intel Xeon).", "Together these used 13 vCPU-minutes."]}}